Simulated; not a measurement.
{"title": "Cd dissolved in β-W", "series": ["Cd in elemental metals, on the host's site", "Guests in β-W, on the host's site"], "method": "Plane-wave PAW DFT in our DFT code, in a neutral periodic cell of the ideal crystal, of fixed size, at 0 K, with no zero-point energy or spin–orbit coupling. The learned potential PET-OMat-S 1.0 proposed starting structures, and gives none of the values. r²SCAN relaxed them with quicker settings: a 2×2×2 k-mesh, a smearing of 0.2 eV, coarser grids, larger cores for a host's late metals, and plane waves that fade out around 390 eV. r²SCAN's energies are single points at those structures, on a 5×5×5 mesh (interpolated from a coarser one) with that cutoff at 390 eV and a search for lower electronic and magnetic states, and are extrapolated from a smearing of 0.1 eV to none. PBEsol, RPBE and optB86b-vdW gave single points on the coarse mesh, with spin only where r²SCAN has moments and with those structures stretched to each one's own lattice, and take r²SCAN's correction for the mesh.", "definitions": "A solution energy is that of putting one guest atom in the crystal, and is positive where that costs energy. The guest comes from hexagonal close-packed Cd. A removed host atom joins the host. A relaxation volume is by how much the defect would swell a free crystal, from the cell's pressure. The strain energy is roughly what that swelling would take off the solution energy, and hasn't been taken off. A route's highest saddle includes the making of any vacancy, and so is its activation energy in equilibrium, along its easiest direction. Routes and sites that aren't listed aren't compared, and may be lower.", "known_errors": "These solution energies haven't been checked against measurements. In metals, solutes' activation energies by vacancies were on average 6% off the measured ones, and their differences 74%. That misses our mark for the differences. In tests, a final mesh 1.6 times as dense moved 9 solution energies by 0.03 eV on average (0.9% of their size, and 0.06 eV at most). Cells of twice the size moved 15 solution energies by 0.05 eV on average (1.4% of their size, and 0.19 eV at most). VASP in our DFT code's place moved 9 solution energies by 0.01 eV on average (0.3% of their size, and 0.03 eV at most).", "host": {"name": "β-W", "structure": "A15 (the β phase)", "space_group": "Pm-3n (223)", "r²SCAN lattice constants, Å": [5.054, 5.054, 5.054], "r²SCAN bulk modulus, GPa": 314, "supercell": "128 sites, at least 14.29 Å from their images"}, "sites": {"on the W site": {"solution energy, eV": {"r²SCAN": 2.41, "PBEsol": 2.18, "RPBE": 2.47, "optB86b-vdW": 2.24}, "agreement": "r²SCAN, PBEsol, RPBE and optB86b-vdW put it from 2.18 to 2.47 eV, a spread of 12% of r²SCAN's value.", "in r²SCAN": {"guest's nearest atoms' distances, Å": {"W": [2.85, 2.85, 2.85, 2.85, 2.85, 2.85, 2.86, 2.86, 2.86, 2.86, 2.86, 2.86]}, "guest's Bader charge, e": -0.41, "guest's Bader volume, Å³": 15.8, "guest's moment, μB": 0.0, "relaxation volume, Å³": 1.1, "those distances in the perfect crystal, Å": {"W": [2.83, 2.83, 2.83, 2.83, 2.83, 2.83, 2.83, 2.83, 2.83, 2.83, 2.83, 2.83]}, "guest's distance from the site, Å": 0.0, "largest move of a host atom, Å": 0.03, "strain energy of the fixed cell, eV": 0.0, "atoms around the guest (x y z from it, Å)": "W 0.00 -2.55 1.28; W 0.00 -2.55 -1.28; W -2.55 -1.28 0.00; W 0.00 2.55 -1.28; W -2.55 1.28 0.00; W 2.55 1.28 0.00; W 2.55 -1.28 0.00; W 0.00 2.55 1.28; W -1.27 0.00 -2.56; W 1.28 0.00 -2.56; W 1.27 0.00 2.56; W -1.28 0.00 2.56", "each Wyckoff site's energy over the lowest, with the quicker settings, eV": [["2a", 0.0], ["6c", 0.43]]}}}, "compared": {"each route's highest saddle over the guest on its lowest site, eV": {"by vacancies": {"r²SCAN": 6.37, "PBEsol": 6.32, "RPBE": 5.87, "optB86b-vdW": 6.07}}}, "run_times": ["r²SCAN relaxation of the perfect supercell, in our DFT code (128 atoms): 149 s on 16 vCPUs (AMD EPYC).", "r²SCAN single points at the full cutoff, on the fine mesh with a search for lower electronic states, and on the coarse mesh, in our DFT code (128 atoms): 1,585 s on 16 vCPUs (AMD EPYC).", "single points in PBEsol, RPBE, optB86b-vdW, in our DFT code (128 atoms): 244 s on 8 vCPUs (AMD EPYC).", "relaxations of a reference crystal or molecule in each functional, in our DFT code, 6 runs (1 to 8 atoms): 4 to 27 s each on 8 vCPUs (AMD EPYC, AMD EPYC 9755, Intel Xeon, Intel Xeon 6975P-C).", "a search for single sites' forms with the learned potential PET-OMat-S 1.0, which only proposes structures (128 atoms): 87 s on 4 vCPUs (AMD EPYC).", "r²SCAN relaxations of one site, in our DFT code (128 atoms): 441 s on 8 vCPUs (AMD EPYC 9755).", "r²SCAN single points at the full cutoff, on the fine mesh with a search for lower electronic states, and on the coarse mesh, in our DFT code (128 atoms): 39 s on one H100.", "single points in PBEsol, RPBE, optB86b-vdW, in our DFT code (128 atoms): 11 s on one H100."]}